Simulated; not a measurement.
{"material": "BeCu on In₂AsP(001)", "family": "metallic compounds on III–V and II–VI semiconductors", "design": {"semiconductor": "In2AsP", "face": "(001)", "contact": "BeCu"}, "name": "BeCu on In₂AsP(001)", "semiconductor": "In2AsP", "semiconductor_face": "(001)", "contact": "BeCu", "contact_structure": "relaxed from COD 9008807", "contact_space_group": "Pm-3m", "spin": "none, so any magnetic order is left out", "terminating_element": null, "segregated_element": null, "method": "Periodic cells of alternating semiconductor and contact, each with two interfaces and its own orientation of the contact, which takes the strain. The learned potential PET-MAD chose each cell's endings and arrangement. Our DFT code then relaxed all but the semiconductor's middle in r²SCAN (PAW, 480 eV). A barrier joins r²SCAN's Fermi level to the bulk's HSE06 band edges through the electrostatic potential in that middle, with spin–orbit coupling in the valence edge. It and the interface energy are means of the cell's two interfaces. The interface energy is against the bulk semiconductor and the strained contact, whose strain energy is the learned potential's, at the chemical potentials given, which are in the middle of any range that is left free, and against the pure element for any added atoms. That with no reservoir has each cell at the potentials that favour it least, of those that the two crystals allow with the difference between the two mixed elements held as given. A relaxation has settled once its forces are under 0.12 eV/Å and the next step promises under 0.03 eV, or once they are under 0.35 eV/Å and two steps have gained under 0.03 eV.", "check_against_measurements": {"summary": "This method failed its comparison with measurements on such contacts. Against 47 published barriers of cleanly laid contacts on III–V crystals, nearly all pure metals and two on an antimony-covered face, it was 0.30 eV off (root mean square), and 0.19 eV too low on average. The difference between two contacts on one crystal was 0.22 eV off, which is worse than the 0.17 eV of predicting none, though the difference between two semiconductors under one metal did beat that. These compounds, the ordered alloys and interface energies are unchecked. So these values are this method's, and aren't known to be a real contact's.", "properties": {}}, "notes": ["with one cell, the barrier is that of the arrangement found, and another search could give a different one", "arsenic's chemical potential is against its layers as r²SCAN relaxed them, which lie much further apart than in grey arsenic", "every interface is clean and at 0 K; the search lets the outer 3 to 4 Å of each crystal mix, which for a reactive metal can take up most or all of the contact, as that may be only 11 Å thick", "the search is short and can miss the lowest arrangement, and the barriers have no image lowering or band bending", "the k-mesh is shifted to leave out the zone's centre, so states at a band's very edge aren't sampled; a negative barrier means that the Fermi level lies in the band, and its size is rough", "VASP supplied the band edges' small steps from the k-mesh to the true extrema, and the spin–orbit shift", "the two mixed elements' chemical potentials differ as the energies of formation of InAs and InP do, or as nearly as the contact allows", "In₂AsP is an ordered crystal, which stands for the alloy with equal parts"], "caution": "Some of these results are doubtful; see the notes after them.", "electron_barrier_eV": 0.15, "hole_barrier_eV": 0.6, "hse06_band_gap_eV": 0.75, "interface_energy_J_per_m2": 1.23, "interface_energy_with_no_reservoir_J_per_m2": 1.38, "values_are": "means over the cells", "cells_without_a_result": 0, "barrier_standard_error_eV": 0.14, "barrier_standard_error_is": "from the 0.14 eV by which such a contact's cells usually scatter", "chemical_potentials_against_the_elements_eV": {"In": -0.37, "As": -0.39, "P": -0.37, "Be": -0.11, "Cu": -0.11}, "cells": [{"contact_face": "(100)", "contact_strains_percent": [0.5, 0.5], "area_angstrom2": 36.1, "formula": "As9Be25Cu31In18P9", "electron_barrier_eV": 0.15, "hole_barrier_eV": 0.6, "interface_energy_J_per_m2": 1.23, "rough_electron_barriers_at_the_semiconductors_upper_and_lower_faces_from_the_field_in_its_middle_eV": [0.04, 0.26], "k_mesh": [4, 4, 1], "largest_force_eV_per_angstrom": 0.053, "relaxation_settled": true, "thickest_mixed_layer_angstrom": 0.2, "contact_atoms": 56, "contact_atoms_over_3.6_angstrom_from_the_semiconductors": 42, "structure_from_the_learned_potential": {"lattice_angstrom": [[4.247, 4.248, 0.0], [-4.247, 4.248, 0.0], [-2.16, 1.833, 41.934]], "species": ["Cu", "Cu", "Cu", "Cu", "Cu", "Be", "Be", "Be", "Be", "Be", "Cu", "Cu", "Cu", "Cu", "Cu", "P", "In", "In", "As", "As", "In", "In", "P", "P", "In", "In", "As", "As", "In", "In", "P", "P", "In", "In", "As", "As", "In", "In", "P", "P", "In", "In", "As", "As", "In", "In", "P", "P", "In", "In", "Cu", "As", "Cu", "Cu", "Cu", "Cu", "Cu", "Be", "Be", "Be", "Be", "Be", "Cu", "Cu", "Cu", "Cu", "Cu", "Be", "Be", "Be", "Be", "Be", "Cu", "Cu", "Cu", "Cu", "Cu", "Be", "Be", "Be", "Be", "Be", "Cu", "Cu", "Cu", "Cu", "Cu", "Be", "Be", "Be", "Be", "Be"], "cartesian_positions_angstrom": [[0.126, 2.109, -17.03], [-1.553, 5.511, -17.017], [-2.436, 2.954, -17.016], [0.96, 4.673, -17.009], [3.541, 3.792, -17.007], [2.705, 5.525, -15.717], [1.785, 2.934, -15.711], [-0.729, 3.771, -15.693], [-3.26, 4.695, -15.691], [0.135, 6.357, -15.621], [3.473, 3.855, -14.429], [1.02, 4.605, -14.409], [-1.629, 5.51, -14.366], [-2.352, 2.961, -14.355], [0.118, 2.107, -14.215], [0.124, 6.374, -13.163], [-0.071, 3.817, -12.073], [0.013, 0.443, -12.032], [2.096, 4.246, -10.539], [-2.134, 4.257, -10.493], [2.157, 2.151, -8.953], [2.09, 6.354, -8.96], [0.0, 6.372, -7.501], [0.0, 2.124, -7.501], [0.0, 0.0, -6.048], [0.0, 4.248, -6.048], [2.124, 4.248, -4.501], [-2.124, 4.248, -4.501], [2.124, 2.124, -2.952], [2.124, 6.372, -2.952], [0.0, 6.372, -1.5], [0.0, 2.124, -1.5], [0.0, 0.0, -0.047], [0.0, 4.248, -0.047], [2.124, 4.248, 1.5], [-2.124, 4.248, 1.5], [2.124, 2.124, 3.048], [2.124, 6.372, 3.048], [0.0, 6.372, 4.501], [0.0, 2.124, 4.501], [0.0, 0.0, 5.954], [0.0, 4.248, 5.954], [2.124, 4.248, 7.501], [-2.124, 4.248, 7.501], [2.122, 2.163, 9.059], [2.188, 6.33, 9.032], [0.05, 6.44, 10.443], [-0.012, 2.179, 10.579], [-3.52, 4.226, 11.921], [-0.36, 4.575, 12.104], [-1.16, 2.095, 12.648], [2.258, 3.928, 12.855], [-2.036, 3.951, 14.181], [1.33, 5.681, 14.325], [-1.175, 6.444, 14.334], [0.484, 3.078, 14.365], [-0.252, 0.545, 14.396], [2.215, 3.935, 15.615], [-1.202, 2.274, 15.624], [0.551, 7.326, 15.665], [-0.363, 4.813, 15.666], [-2.857, 5.617, 15.674], [-0.345, 0.539, 16.96], [0.521, 3.104, 16.963], [1.379, 5.634, 16.967], [-2.021, 3.939, 16.985], [-1.191, 6.506, 16.987], [-0.33, 4.798, 18.294], [-1.177, 2.242, 18.297], [2.214, 3.945, 18.313], [1.362, 1.393, 18.29], [0.522, 7.34, 18.291], [-2.029, 3.944, 19.628], [1.368, 5.646, 19.622], [0.516, 3.095, 19.62], [-0.33, 0.544, 19.618], [-1.183, 6.491, 19.624], [-0.328, 4.794, 20.946], [-1.179, 2.239, 20.944], [2.216, 3.944, 20.943], [1.364, 1.396, 20.944], [0.516, 7.339, 20.945], [-2.031, 3.942, 22.266], [1.369, 5.644, 22.274], [0.516, 3.095, 22.269], [-0.331, 0.543, 22.268], [-1.184, 6.49, 22.271], [-0.331, 4.796, 23.599], [-1.176, 2.244, 23.597], [2.217, 3.942, 23.576], [1.361, 1.39, 23.595], [0.514, 7.335, 23.599]]}, "structure_relaxed_in_r2scan": {"lattice_angstrom": [[4.247, 4.248, 0.0], [-4.247, 4.248, 0.0], [-2.149, 1.833, 41.85]], "species": ["Cu", "Cu", "Cu", "Cu", "Cu", "Be", "Be", "Be", "Be", "Be", "Cu", "Cu", "Cu", "Cu", "Cu", "P", "In", "In", "As", "As", "In", "In", "P", "P", "In", "In", "As", "As", "In", "In", "P", "P", "In", "In", "As", "As", "In", "In", "P", "P", "In", "In", "As", "As", "In", "In", "P", "P", "In", "In", "Cu", "As", "Cu", "Cu", "Cu", "Cu", "Cu", "Be", "Be", "Be", "Be", "Be", "Cu", "Cu", "Cu", "Cu", "Cu", "Be", "Be", "Be", "Be", "Be", "Cu", "Cu", "Cu", "Cu", "Cu", "Be", "Be", "Be", "Be", "Be", "Cu", "Cu", "Cu", "Cu", "Cu", "Be", "Be", "Be", "Be", "Be"], "cartesian_positions_angstrom": [[0.121, 2.108, -16.999], [-1.553, 5.518, -16.998], [-2.445, 2.947, -17.002], [0.946, 4.68, -16.986], [3.541, 3.788, -16.987], [2.706, 5.517, -15.732], [1.776, 2.943, -15.726], [-0.74, 3.78, -15.712], [-3.261, 4.687, -15.706], [0.131, 6.362, -15.637], [3.464, 3.852, -14.42], [1.022, 4.613, -14.41], [-1.635, 5.51, -14.362], [-2.35, 2.962, -14.359], [0.116, 2.102, -14.221], [0.128, 6.374, -13.186], [-0.055, 3.819, -12.09], [0.019, 0.428, -12.04], [2.1, 4.246, -10.532], [-2.125, 4.254, -10.494], [2.162, 2.146, -8.954], [2.086, 6.355, -8.958], [0.0, 6.372, -7.501], [0.0, 2.124, -7.501], [0.0, 0.0, -6.048], [0.0, 4.248, -6.048], [2.124, 4.248, -4.501], [-2.124, 4.248, -4.501], [2.124, 2.124, -2.952], [2.124, 6.372, -2.952], [0.0, 6.372, -1.5], [0.0, 2.124, -1.5], [0.0, 0.0, -0.047], [0.0, 4.248, -0.047], [2.124, 4.248, 1.5], [-2.124, 4.248, 1.5], [2.124, 2.124, 3.048], [2.124, 6.372, 3.048], [0.0, 6.372, 4.501], [0.0, 2.124, 4.501], [0.0, 0.0, 5.954], [0.0, 4.248, 5.954], [2.124, 4.248, 7.501], [-2.124, 4.248, 7.501], [2.121, 2.164, 9.073], [2.198, 6.328, 9.045], [0.05, 6.458, 10.444], [-0.008, 2.219, 10.6], [-3.52, 4.242, 11.911], [-0.374, 4.631, 12.162], [-1.143, 2.121, 12.67], [2.262, 3.92, 12.899], [-2.042, 3.946, 14.202], [1.325, 5.682, 14.337], [-1.182, 6.43, 14.358], [0.494, 3.065, 14.391], [-0.252, 0.53, 14.4], [2.223, 3.938, 15.646], [-1.192, 2.262, 15.65], [0.546, 7.325, 15.704], [-0.362, 4.816, 15.699], [-2.87, 5.604, 15.716], [-0.351, 0.532, 16.964], [0.527, 3.109, 16.97], [1.386, 5.625, 16.964], [-2.016, 3.927, 16.988], [-1.198, 6.508, 16.984], [-0.322, 4.814, 18.275], [-1.164, 2.228, 18.283], [2.221, 3.948, 18.317], [1.349, 1.391, 18.271], [0.513, 7.327, 18.271], [-2.024, 3.94, 19.621], [1.378, 5.657, 19.597], [0.514, 3.105, 19.593], [-0.32, 0.528, 19.599], [-1.196, 6.479, 19.601], [-0.313, 4.808, 20.923], [-1.161, 2.216, 20.921], [2.221, 3.948, 20.918], [1.351, 1.411, 20.922], [0.502, 7.328, 20.919], [-2.029, 3.938, 22.215], [1.381, 5.651, 22.24], [0.51, 3.108, 22.231], [-0.316, 0.53, 22.24], [-1.192, 6.482, 22.239], [-0.325, 4.807, 23.562], [-1.163, 2.239, 23.556], [2.217, 3.943, 23.51], [1.361, 1.4, 23.553], [0.514, 7.322, 23.562]]}}], "notes_on_the_results": {"notes": ["at electron barriers under 0.10 eV the Fermi level is inside r²SCAN's own conduction band, whose electrons may hold the barrier up", "the search could add or remove atoms at the chemical potentials given, as if from a reservoir, and the interface energy includes what that gained; had the two crystals been their only source, with pure elements left over or the alloy's proportions shifted, the same cells would give 1.38 J/m², or less if those elements reacted in turn", "along (001) this ordered alloy is a stack of pure planes, and the search tried only three of each face's four endings, so which parent compound's layer meets the contact, and a surplus of up to a plane, may come from that limit or from only a slight preference"]}, "run_times": ["structure search with the learned potential PET-MAD (92 atoms): 632 s on 16 vCPUs (AMD EPYC).", "r²SCAN relaxation in our DFT code (92 atoms): 171 s on 16 vCPUs (Intel Xeon).", "r²SCAN single point in our DFT code (92 atoms): 335 s on 16 vCPUs (AMD EPYC)."]}